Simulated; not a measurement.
{"formula": "Au7P10I", "space_group": "P-31m", "property": "Seebeck coefficient against doping and temperature", "of": {"carriers": "holes"}, "method": {"name": "Boltzmann equation at a constant relaxation time, on HSE06's bands with spin–orbit coupling, as our own script fitted them to its levels and r²SCAN's", "program": "The DFT code and BoltzTraP2 26.3.1", "known_error": "In our tests on 16 doped crystals with gaps under 1 eV in r²SCAN, it missed 66 measured coefficients by 20 μV/K in the median, and nine in ten by under 70. Our checks add no k-points between the lines that a note describes, so a value can occasionally be off by several times what they show, above all where many bands cross near an edge, as in a supercell."}, "notes": ["Each mass is that of one parabolic band with as many holes and the same conductivity or Seebeck coefficient. Those are of the holes alone, and count the undoped crystal's own among them.", "The values without an axis are for grains of all orientations side by side.", "While one sign of carrier conducts, the coefficient depends on how the relaxation time changes with energy, and not on its length. The second set of values has scattering in proportion to the density of states, which in doped crystals missed measurements by more, nearly always falling short, and sometimes had the wrong sign.", "The highest power factor is sought among the dopings of 10¹⁷ to 10²¹ per cm³ that give the coefficient the carriers' own sign, and leave the Fermi level within 0.5 eV of the gap.", "Doping only moves the Fermi level in the static crystal's bands, which is crude at 10²¹ per cm³. Phonon drag and polarons are left out, and whether the crystal can be so doped or so heated isn't calculated.", "The remaining notes are on the crystal's structure and ground state.", "With spin–orbit coupling a gap in r²SCAN is usually too narrow, so it needn't be nearer the real one than the gap without."], "caution": "Some of these results are doubtful; see the notes after them.", "structure": {"cell": {"a": 6.236, "c": 11.148}, "sites": [["Au", "2c", "1/3", "2/3", 0], ["Au", "2e", 0, 0, 0.2782], ["Au", "3g", 0.5, 0, 0.5], ["P", "4h", "1/3", "2/3", 0.2079], ["P", "6k", 0.375, 0, 0.301], ["I", "1a", 0, 0, 0]], "relaxed_in": "r²SCAN", "starting_structure": "a measured one from the Crystallography Open Database"}, "values": {"net_doping_per_cm3": [1e+18, 1e+19, 1e+20, 1e+21], "seebeck_coefficient_microvolt_per_K": {"300 K": [604, 406, 213, 46], "600 K": [667, 471, 274, 80], "900 K": [131, 486, 305, 108]}, "seebeck_coefficient_with_scattering_by_density_of_states_microvolt_per_K": {"300 K": [559, 362, 175, 31], "600 K": [600, 438, 242, 58], "900 K": [-448, 293, 276, 83]}, "seebeck_coefficient_by_axis_microvolt_per_K": {"a": {"300 K": [605, 407, 214, 45], "600 K": [667, 470, 273, 78], "900 K": [284, 491, 303, 104]}, "c": {"300 K": [579, 382, 201, 69], "600 K": [659, 490, 296, 117], "900 K": [-420, 408, 347, 165]}}, "conductivity_over_relaxation_time_1e18_per_ohm_m_s": {"300 K": [0.041, 0.4, 3.9, 30], "600 K": [0.033, 0.33, 3.2, 25], "900 K": [0.063, 0.27, 2.6, 20]}, "conductivity_over_relaxation_time_by_axis_1e18_per_ohm_m_s": {"a": {"300 K": [0.058, 0.58, 5.7, 42], "600 K": [0.047, 0.47, 4.6, 35], "900 K": [0.074, 0.38, 3.6, 28]}, "c": {"300 K": [0.0056, 0.056, 0.49, 4.6], "600 K": [0.0046, 0.045, 0.44, 4.0], "900 K": [0.041, 0.046, 0.41, 3.8]}}, "undoped_seebeck_coefficient_microvolt_per_K": {"600 K": -219, "900 K": -206}, "undoped_seebeck_coefficient_with_scattering_by_density_of_states_microvolt_per_K": {"600 K": -694, "900 K": -475}, "undoped_seebeck_coefficient_by_axis_microvolt_per_K": {"a": {"600 K": 12, "900 K": -62}, "c": {"600 K": -698, "900 K": -493}}, "undoped_conductivity_over_relaxation_time_1e18_per_ohm_m_s": {"600 K": 0.0029, "900 K": 0.069}, "undoped_conductivity_over_relaxation_time_by_axis_1e18_per_ohm_m_s": {"a": {"600 K": 0.0029, "900 K": 0.069}, "c": {"600 K": 0.0028, "900 K": 0.07}}, "undoped_carriers_of_each_sign_per_cm3": {"600 K": 2.8e+16, "900 K": 7.2e+17}, "fermi_level_below_the_valence_band_top_eV": {"300 K": [-0.12, -0.06, 0.01, 0.13], "600 K": [-0.29, -0.17, -0.05, 0.12], "900 K": [-0.46, -0.31, -0.13, 0.1]}, "conductivity_mass_in_electron_masses": {"300 K": [0.7, 0.7, 0.72, 0.95], "600 K": [0.85, 0.86, 0.88, 1.1], "900 K": [1.1, 1.1, 1.1, 1.4]}, "seebeck_mass_in_electron_masses": {"300 K": [2.4, 2.4, 2.3, 1.6], "600 K": [2.0, 2.0, 1.9, 1.4], "900 K": [1.7, 1.7, 1.6, 1.3]}, "highest_power_factor_over_relaxation_time_1e10_W_per_m_K2_s": {"300 K": 19, "600 K": 30, "900 K": 33}, "doping_at_that_power_factor_per_cm3": {"300 K": 2e+20, "600 K": 3e+20, "900 K": 4e+20}, "seebeck_coefficient_at_that_power_factor_microvolt_per_K": {"300 K": 162, "600 K": 182, "900 K": 190}, "gap_of_these_bands_eV": 0.83}, "ground_state": {"method": "r²SCAN", "program": "dft", "energy_above_hull_meV_per_atom": 0, "magnetic_order": "none"}, "notes_on_the_results": {"notes": ["The bands are r²SCAN's, corrected by a fit to HSE06's own levels at 34 k-points. Near the edges the fit misses a point that is left out of it by about 4 meV, on average.", "The bands have a gap of 0.83 eV, against a gap of 0.57 eV in r²SCAN with spin–orbit coupling. HSE06 was made self-consistent on a thin k-mesh, which can widen a narrow gap by about 0.05 eV.", "Within 0.3 eV of their top, the valence bands have maxima at M (3 valleys), at A (one valley, 0.04 eV lower) and at A (one valley, 0.23 eV lower). Valleys with a barrier of under 15 meV between them count as one. Where two bands cross, the interpolation can make the crossing look like a valley.", "The sums count the calculated bands' states within 1.2 eV of the band edges, with BoltzTraP2's limit on the Fermi function's argument (fd._FD_XMAX) set to 60. For the second set, our script finds the mean squared velocity at each energy in bins of 0.005 meV, on up to eight randomly shifted k-meshes.", "BoltzTraP2 interpolated the bands from 234 k-points that symmetry leaves distinct, and misses further points near the edges by about 1 meV. The crystal's lattice planes lie up to 11.1 Å apart, so each k-point near a band edge was put on a line of 16 across the zone, at right angles to those planes. As a check, the sums were repeated with lines of half as many, and with a Fourier series that is smoother from one line to the next, each time with other random shifts. That changes the given tables of Seebeck coefficients and conductivities by 3% or less, with a coefficient's size taken as at least 86 μV/K and at most 500.", "The undoped crystal's own electrons and holes change the coefficient by 10 μV/K or more up to 10¹⁹ per cm³ at 900 K, and the second set's often at heavier doping and lower temperature too. Those values hang on the gap, and on giving electrons and holes the same relaxation time.", "The undoped values hang on the gap, and the coefficient above all on the assumption that electrons and holes have the same relaxation time. At 600 K they hold only for a perfect crystal, since a real one's defects can outnumber so few carriers. At 300 K so few carriers cross the gap that they aren't given.", "The remaining notes are on the crystal's structure and ground state.", "In our tests on compounds of Rh, Ir, Pd, Pt or Au with oxygen or a halogen, so narrow a gap in r²SCAN was typically 45 to 65% narrower than HSE06's, which may itself be too wide."]}, "run_times": {"this_property": ["r²SCAN+SOC single point with band energies, 5 runs (18 atoms, 75 k-points): from 13 s (bands at 4 k-points) to 94 s (bands at 63 k-points) on 16 vCPUs (Intel Xeon), summing to 3.5 min.", "Gaussian-process model of a hybrid's correction to the bands, 3 runs: 1 to 2 s each on 4 vCPUs (Intel Xeon), summing to 4 s.", "HSE06+SOC single point with band energies, 4 runs (18 atoms, 12 k-points, light settings): from 1.8 min to 2.5 min (both of those: bands at 6 k-points) on 32 vCPUs (Intel Xeon), summing to 8.6 min.", "r²SCAN+SOC single point with band energies, 2 runs (18 atoms, 75 k-points, bands at 67 k-points): 54 s to 2.2 min each on 16 vCPUs (Intel Xeon).", "BoltzTraP2, band interpolation and Boltzmann transport, 3 runs (18 atoms, 10 bands): from 10 s (234 irreducible k-points) to 11 s (170 irreducible k-points) on 4 vCPUs (Intel Xeon), summing to 31 s.", "BoltzTraP2, band interpolation and search for valleys (18 atoms, 10 bands, 106 irreducible k-points): 3 s on 4 vCPUs (Intel Xeon).", "Together these used 6.4 vCPU-hours."]}}